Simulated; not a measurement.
{"formula": "Au2ZnIn", "space_group": "P4mm", "property": "relaxed structure and formation energy", "method": {"name": "r²SCAN", "program": "dft", "known_error": "On alloys and other crystals with few anions or none in our tests, it missed measured formation enthalpies by 0.05 eV per atom and volumes by 1.5% on average. Its competing phases and elements may have used any of our builds. Put on one zero, their energies agreed within 0.13 meV per atom in nine of ten, but about one magnetic run in fifty ended in another state."}, "notes": ["A learned potential took the relaxation's first steps, and DFT finished it. No distortion of lower symmetry was looked for, except any that an order of spins or orbitals brings, so the crystal may be unstable against one.", "The values with spin–orbit coupling rest on a further run, with no atom moved. All the others leave it out.", "The hull is built from a list of measured and predicted phases of these elements, in the same method. Most of those were relaxed by a learned potential and then loosely by DFT, which in a few left the potential's cell as it was.", "In our tests the cohesive energies of 22 transition metals missed by 0.4 eV per atom on average, and a compound carries its elements' errors in proportion.", "The states at the Fermi level are averaged over about 0.1 eV.", "A label such as Au1 counts that element's sites, in the structure's order.", "The formation energy is relative to fcc Au, hcp Zn and tetragonal In.", "Our list of phases has no other structure of this formula, so none was compared."], "values": {"formation_energy_eV_per_atom": -0.182, "energy_above_hull_meV_per_atom": 74, "cohesive_energy_eV_per_atom": 2.86, "band_gap_eV": 0.0, "states_at_fermi_level_per_eV_per_atom": 0.24, "unenhanced_sommerfeld_coefficient_mJ_per_K2_per_mol_of_atoms": 0.56, "density_g_per_cm3": 12.91, "volume_Å3_per_atom": 18.46, "magnetic_order": "none", "formation_energy_with_spin_orbit_eV_per_atom": -0.186, "band_gap_with_spin_orbit_eV": 0.0, "states_at_fermi_level_with_spin_orbit_per_eV_per_atom": 0.25, "dimensions_of_bonding": 3, "is_polar": true, "nearest_neighbours_Å": {"Au–Zn": 2.67, "Au–In": 2.7}, "neighbours": {"Au1": "2 Zn at 2.67 and 2.86 Å, 4 In at 2.83 Å and 4 Au at 3.09 Å", "Au2": "2 In at 2.70 and 2.83 Å, 4 Zn at 2.76 Å and 4 Au at 3.09 Å", "Zn": "6 Au (1 at 2.67, 4 at 2.76 and 1 at 2.86 Å) and 4 In at 3.10 Å", "In": "6 Au (1 at 2.70 and 5 at 2.83 Å) and 4 Zn at 3.10 Å"}, "shortest_distances_of_other_pairs_Å": {"Zn–Zn": 3.66, "In–In": 3.66}, "lowest_mixture_of_other_formulas": [{"formula": "AuIn", "space_group": "Cmcm", "share_of_atoms": 0.5, "formation_energy_eV_per_atom": -0.28, "structure_is_from": "our own calculations"}, {"formula": "AuZn", "space_group": "P2_13", "share_of_atoms": 0.5, "formation_energy_eV_per_atom": -0.232, "structure_is_by_analogy": true}], "energy_above_that_mixture_meV_per_atom": 74}, "structure": {"cell": {"a": 3.656, "c": 5.526}, "sites": [["Au", "1a", 0, 0, 0], ["Au", "1b", 0.5, 0.5, 0.3057], ["Zn", "1a", 0, 0, 0.4826], ["In", "1b", 0.5, 0.5, 0.7936]], "relaxed_in": "r²SCAN", "before_relaxation": {"source": "a calculated one from the Alexandria database", "space_group": "P4mm", "cell": {"a": 3.665, "c": 5.65}, "sites": [["Au", "1a", 0, 0, 0], ["Au", "1b", 0.5, 0.5, 0.2995], ["Zn", "1a", 0, 0, 0.4828], ["In", "1b", 0.5, 0.5, 0.7855]]}}, "notes_on_the_results": {"notes": ["The AuZn in the mixture lies 10 meV per atom below a measured form, which is in space group Pm-3m (COD 1510322).", "No lower state came from starting with parallel spins."]}, "run_times": {"relaxation_and_ground_state": ["The learned potential PET-MAD, first guess at the structure, which DFT may not use (4 atoms): 19 s on 4 vCPUs (Intel Xeon).", "r²SCAN single point, 4 runs (4 atoms): from 4 s (400 k-points, light settings) to 8 s (108 k-points, spin-polarised) on 4 vCPUs (Intel Xeon), summing to 26 s.", "r²SCAN relaxation (4 atoms, 490 k-points, 5 steps): 11 s on 4 vCPUs (Intel Xeon).", "r²SCAN relaxation (4 atoms, 2,704 k-points, 5 steps): 15 s on 16 vCPUs (Intel Xeon).", "r²SCAN single point with band energies (4 atoms, 576 k-points, bands at 260 k-points): 15 s on 4 vCPUs (Intel Xeon).", "r²SCAN single point with density of states (4 atoms, 1,944 k-points): 16 s on 4 vCPUs (Intel Xeon).", "r²SCAN+SOC single point with density of states (4 atoms, 1,944 k-points): 23 s on 16 vCPUs (Intel Xeon).", "Together these used 16 vCPU-minutes."]}}